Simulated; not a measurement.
{"material": "amorphous Zr₀.₆Hf₀.₄O₂ on monolayer MoS₂", "family": "amorphous insulators on monolayer channels", "design": {"channel": "MoS2", "host": "Zr", "guest": "Hf", "share": 0.4, "nitrogen": 0}, "what": "one periodic stack of amorphous Zr₀.₆Hf₀.₄O₂ and monolayer MoS₂, with two interfaces", "formula": "Hf14Mo12Zr21H8O74S24", "method": "A stack is periodic, with one perfect trigonal prismatic sheet of 12 formula units between the two faces of a film of the insulator. The film was melted and quenched alone by the learned potential PET-MAD, with every mass set to 25 u, and four hydrogens on each face, which extra anions balance (two H₂O in an oxide). Restraints kept it within 21 Å, the anions apart, and each hydrogen on an anion near its face. That potential, with D3's dispersion, laid the sheet on the film and set the stack's height. Then r²SCAN+rVV10 relaxed its atoms for up to about eight steps at Γ, and r²SCAN at one other k-point lined up the sheet and the film's middle by the potentials at their atoms. The insulator's edges are medians over 6 cells of the glass alone, which PET-MAD quenched and r²SCAN relaxed. They are from PBE0 with 1/ε∞ of exact exchange, in one snapshot of PET-MAD's zero-point and 300 K vibrations. The sheet is cut from the 2H crystal, as r²SCAN+rVV10 relaxes that. Its edges are the free sheet's in HSE06, each moved as spin–orbit coupling moves r²SCAN's. The code is our DFT code, but for the crystal, the spin–orbit shifts and the glass's ε∞, which are VASP's.", "check_against_measurements": {"summary": "This method failed its check, against 20 barriers for holes by photoemission on MoS₂ and WS₂ of one or more layers. A change of insulator was 1.31 eV off (root mean square), where 0.5 was allowed and predicting no change gives 1.28. The values were 1.0 eV off, and the worst, one each of TiO₂ and ZnO, 2.5 eV. Three changes of channel on silica were 0.95 eV off, against 0.57. Six conduction edges by internal photoemission were from 0.4 eV too low to 1.4 eV too high. These figures are from before hydrogen was tethered to the anions in the melt. The channel's gap, which the barrier for electrons subtracts, is unchecked, as are the density, the permittivity and the bonds.", "properties": {}}, "caveats": ["The barriers rest on the dipoles of the film's faces, which the potential and the assumed amount of hydrogen set, and the standard errors leave that out. The potential feels no long-range field, and nothing keeps a film unpolarised. So a stack's barriers are for the film's middle, between faces whose own can differ by 2 eV. An insulator that is grown on a sheet may meet it quite differently, and its screening of the sheet's gap isn't included.", "A stack has a gap if r²SCAN gives it over 0.3 eV at its one k-point. The others are averaged in, and the mean is unsound if they are the majority.", "By our own rule, a cell is partly crystallised if its cations' strongest Bragg peak is over half a perfect crystal's. Glassy ones have 0.15 to 0.4 of it, and some lie between.", "The hybrid's gaps of these glasses can miss those of real films by about 2 eV either way. Silica's is 9.9 eV against a measured 8.9 (Afanas'ev and Stesmans, 2000).", "The quick quench leaves defects in some films, such as molecules of water, or silicon with under four anions."], "against_photoemission": "This very pair wasn't compared. In the check's ZrO₂ on monolayer MoS₂, the barrier for holes is 1.51 eV below one group's measured value. In the check's ZrO₂ on multilayer MoS₂, the barrier for holes is 0.23 eV above one group's measured value. Those two groups' measurements conflict by about 1.7 eV, once the calculated change with thickness is allowed for. This design may miss by another amount.", "this_stack": {"electron_barrier_ev": 1.923, "hole_barrier_ev": 1.622, "r2scan_gap_at_one_k_point_ev": 2.138}, "mean_of_all_stacks": {"electron_barrier_ev": 2.034, "hole_barrier_ev": 1.511, "percent_with_a_gap": 100.0}, "partly_crystallised": false, "strongest_bragg_peak_of_the_cations": 0.308, "closest_pair_across_without_hydrogen": {"atoms": "S–O", "angstrom": 3.1}, "hydrogens_on_no_anion": 0, "oxygens_with_two_or_more_hydrogens": 0, "quench_ps": 13.8, "structure_from_learned_potential": {"lattice_angstrom": [[11.0, 0.0, 0.0], [-5.5, 9.526, 0.0], [0.0, 0.0, 24.377]], "sites_fractional": [["Mo", 0.173, 0.6643, 0.0632], ["S", 0.8407, 0.3329, 0.999], ["S", 0.8394, 0.331, 0.1266], ["Mo", 0.3399, 0.9982, 0.0632], ["S", 0.0067, 0.6653, 0.0002], ["S", 0.0068, 0.6634, 0.1277], ["Mo", 0.1739, 0.1647, 0.0637], ["S", 0.8426, 0.8303, 0.0013], ["S", 0.8399, 0.8318, 0.1279], ["Mo", 0.34, 0.4977, 0.0631], ["S", 0.0082, 0.1645, 0.9996], ["S", 0.0068, 0.1652, 0.1271], ["Mo", 0.505, 0.8299, 0.0621], ["S", 0.1736, 0.4981, 0.9992], ["S", 0.1734, 0.498, 0.1268], ["Mo", 0.5063, 0.331, 0.0632], ["S", 0.1725, 0.9974, 0.0002], ["S", 0.175, 0.9992, 0.1278], ["Mo", 0.6734, 0.6642, 0.0639], ["S", 0.3396, 0.3309, 0.9996], ["S", 0.3406, 0.3322, 0.1271], ["Mo", 0.8415, 0.9981, 0.0631], ["S", 0.5072, 0.6636, 0.9991], ["S", 0.5058, 0.6651, 0.1269], ["Mo", 0.6729, 0.1665, 0.0622], ["S", 0.3384, 0.831, 0.999], ["S", 0.3403, 0.8315, 0.1266], ["Mo", 0.8402, 0.4981, 0.0634], ["S", 0.5053, 0.1649, 0.9991], ["S", 0.5068, 0.165, 0.1267], ["Mo", 0.0077, 0.831, 0.0646], ["S", 0.6737, 0.4983, 0.9997], ["S", 0.6731, 0.4973, 0.1274], ["Mo", 0.0066, 0.3311, 0.063], ["S", 0.6742, 0.9983, 0.999], ["S", 0.672, 0.999, 0.1241], ["O", 0.5988, 0.7041, 0.4822], ["Zr", 0.9345, 0.6987, 0.6561], ["Zr", 0.4706, 0.06, 0.6111], ["O", 0.0585, 0.4738, 0.3973], ["O", 0.0457, 0.7556, 0.4158], ["Zr", 0.9657, 0.7408, 0.4948], ["O", 0.9289, 0.2111, 0.313], ["O", 0.9647, 0.4525, 0.8315], ["Zr", 0.0431, 0.0314, 0.7323], ["O", 0.258, 0.4692, 0.8313], ["O", 0.3301, 0.0418, 0.4431], ["O", 0.8354, 0.4444, 0.3037], ["O", 0.026, 0.1053, 0.5812], ["Hf", 0.7168, 0.1651, 0.4804], ["Zr", 0.3774, 0.4306, 0.5387], ["O", 0.0266, 0.9449, 0.5069], ["Hf", 0.2682, 0.865, 0.7307], ["O", 0.8657, 0.8548, 0.7784], ["O", 0.777, 0.5818, 0.5134], ["O", 0.8884, 0.1907, 0.4373], ["O", 0.737, 0.2266, 0.7354], ["O", 0.1611, 0.5445, 0.6126], ["Hf", 0.1591, 0.3806, 0.6634], ["O", 0.072, 0.6109, 0.5162], ["O", 0.3819, 0.505, 0.6895], ["Zr", 0.3604, 0.5931, 0.7675], ["O", 0.1353, 0.4416, 0.737], ["O", 0.5399, 0.4647, 0.6052], ["Zr", 0.8342, 0.0535, 0.6179], ["O", 0.8427, 0.0299, 0.6988], ["O", 0.5885, 0.9385, 0.4614], ["O", 0.0595, 0.1078, 0.4192], ["O", 0.0104, 0.9166, 0.6572], ["Zr", 0.0376, 0.2792, 0.3776], ["O", 0.2708, 0.339, 0.6059], ["Zr", 0.6452, 0.5392, 0.444], ["Hf", 0.7298, 0.045, 0.3089], ["Zr", 0.3341, 0.7394, 0.3206], ["O", 0.5253, 0.3916, 0.503], ["O", 0.6699, 0.0791, 0.6343], ["Hf", 0.6578, 0.8193, 0.4105], ["Zr", 0.9813, 0.5962, 0.3578], ["O", 0.0264, 0.7678, 0.5779], ["O", 0.54, 0.7961, 0.701], ["O", 0.663, 0.9789, 0.7982], ["O", 0.8238, 0.9408, 0.3587], ["O", 0.482, 0.3481, 0.3981], ["O", 0.649, 0.1676, 0.3003], ["Hf", 0.981, 0.904, 0.3808], ["O", 0.168, 0.9593, 0.7574], ["Zr", 0.0591, 0.3512, 0.8138], ["Zr", 0.6351, 0.3151, 0.3424], ["O", 0.3102, 0.7429, 0.7743], ["Hf", 0.6447, 0.0133, 0.7194], ["O", 0.5652, 0.8884, 0.3542], ["O", 0.2835, 0.9503, 0.5613], ["O", 0.4518, 0.0068, 0.7011], ["O", 0.8251, 0.7723, 0.4339], ["Zr", 0.2279, 0.7474, 0.5791], ["Zr", 0.8255, 0.9875, 0.8302], ["O", 0.1895, 0.2233, 0.6993], ["Hf", 0.4356, 0.9621, 0.41], ["O", 0.9105, 0.1871, 0.8726], ["O", 0.5846, 0.2756, 0.6371], ["O", 0.8038, 0.0766, 0.5308], ["O", 0.5711, 0.1655, 0.5395], ["Zr", 0.1317, 0.9963, 0.5875], ["O", 0.0152, 0.1422, 0.7929], ["O", 0.3829, 0.5945, 0.2972], ["O", 0.3305, 0.4968, 0.467], ["Hf", 0.432, 0.463, 0.3333], ["O", 0.768, 0.4887, 0.3965], ["O", 0.2422, 0.3258, 0.3646], ["O", 0.3604, 0.9376, 0.3352], ["Hf", 0.7314, 0.6442, 0.7661], ["O", 0.1858, 0.0361, 0.3546], ["Hf", 0.285, 0.1874, 0.4234], ["Hf", 0.412, 0.3225, 0.6649], ["O", 0.4426, 0.6239, 0.5759], ["O", 0.7668, 0.554, 0.8306], ["O", 0.7033, 0.939, 0.2434], ["O", 0.8449, 0.4885, 0.6181], ["O", 0.935, 0.7545, 0.3209], ["O", 0.5326, 0.3832, 0.2943], ["O", 0.3185, 0.728, 0.4023], ["Zr", 0.7326, 0.3774, 0.6995], ["Zr", 0.2095, 0.5757, 0.4622], ["Zr", 0.565, 0.6763, 0.6488], ["O", 0.8777, 0.5795, 0.7254], ["Hf", 0.9823, 0.4229, 0.5681], ["Hf", 0.0128, 0.1458, 0.5], ["O", 0.6108, 0.1653, 0.4105], ["O", 0.2353, 0.2252, 0.4994], ["O", 0.9616, 0.2851, 0.6277], ["Zr", 0.5457, 0.8115, 0.5363], ["O", 0.4366, 0.859, 0.6002], ["O", 0.813, 0.3564, 0.5174], ["O", 0.3185, 0.123, 0.6329], ["O", 0.3379, 0.7455, 0.5091], ["O", 0.0772, 0.3583, 0.514], ["O", 0.693, 0.8436, 0.5966], ["O", 0.5539, 0.6289, 0.7852], ["O", 0.7436, 0.6836, 0.6778], ["O", 0.1333, 0.6515, 0.3042], ["O", 0.7688, 0.8554, 0.8917], ["O", 0.5737, 0.4067, 0.724], ["O", 0.1558, 0.7648, 0.6654], ["Zr", 0.6603, 0.3847, 0.5616], ["O", 0.5779, 0.6243, 0.3791], ["H", 0.2436, 0.9956, 0.3413], ["H", 0.8925, 0.7445, 0.2856], ["H", 0.689, 0.9515, 0.2052], ["H", 0.8589, 0.4041, 0.2734], ["H", 0.7657, 0.7676, 0.8971], ["H", 0.8571, 0.2137, 0.8959], ["H", 0.6938, 0.4982, 0.8562], ["H", 0.9043, 0.4935, 0.8312]]}, "structure_after_r2scan": {"lattice_angstrom": [[11.0, 0.0, 0.0], [-5.5, 9.526, 0.0], [0.0, 0.0, 24.377]], "sites_fractional": [["Mo", 0.2742, 0.6881, 0.0618], ["S", 0.9418, 0.3562, 0.9976], ["S", 0.9409, 0.3551, 0.1257], ["Mo", 0.4414, 0.0218, 0.0616], ["S", 0.108, 0.6886, 0.9977], ["S", 0.1078, 0.6881, 0.126], ["Mo", 0.2746, 0.1885, 0.0618], ["S", 0.942, 0.8541, 0.9979], ["S", 0.9413, 0.8554, 0.126], ["Mo", 0.4409, 0.5215, 0.0622], ["S", 0.1086, 0.1888, 0.9975], ["S", 0.1079, 0.1883, 0.1257], ["Mo", 0.6073, 0.8542, 0.0614], ["S", 0.2748, 0.5218, 0.9977], ["S", 0.2738, 0.5214, 0.1261], ["Mo", 0.6075, 0.355, 0.0619], ["S", 0.2743, 0.0215, 0.9978], ["S", 0.2752, 0.022, 0.1259], ["Mo", 0.774, 0.6885, 0.062], ["S", 0.441, 0.3552, 0.9978], ["S", 0.4411, 0.3548, 0.1261], ["Mo", 0.9422, 0.0217, 0.0613], ["S", 0.6065, 0.6867, 0.9979], ["S", 0.6076, 0.6887, 0.1262], ["Mo", 0.7744, 0.1893, 0.0614], ["S", 0.4409, 0.8546, 0.9974], ["S", 0.4408, 0.8548, 0.1256], ["Mo", 0.9413, 0.5222, 0.0618], ["S", 0.6074, 0.1888, 0.9973], ["S", 0.608, 0.1885, 0.1258], ["Mo", 0.1082, 0.8549, 0.0621], ["S", 0.774, 0.522, 0.9977], ["S", 0.7743, 0.5218, 0.1259], ["Mo", 0.1078, 0.355, 0.0617], ["S", 0.7744, 0.0215, 0.9976], ["S", 0.7758, 0.0227, 0.1243], ["O", 0.5668, 0.6949, 0.4824], ["Zr", 0.9044, 0.691, 0.6567], ["Zr", 0.4392, 0.0516, 0.6123], ["O", 0.0255, 0.4641, 0.3968], ["O", 0.0124, 0.7468, 0.4163], ["Zr", 0.9336, 0.733, 0.4956], ["O", 0.8936, 0.1982, 0.3123], ["O", 0.9351, 0.4518, 0.8302], ["Zr", 0.0116, 0.0234, 0.7324], ["O", 0.2253, 0.4625, 0.8306], ["O", 0.2966, 0.0341, 0.4432], ["O", 0.8026, 0.4346, 0.3049], ["O", 0.9937, 0.0973, 0.5813], ["Hf", 0.6836, 0.1567, 0.4809], ["Zr", 0.3449, 0.422, 0.5392], ["O", 0.9967, 0.9376, 0.507], ["Hf", 0.2367, 0.8575, 0.7314], ["O", 0.8364, 0.8498, 0.7786], ["O", 0.7445, 0.5734, 0.5139], ["O", 0.8549, 0.1833, 0.4373], ["O", 0.7055, 0.2174, 0.736], ["O", 0.1294, 0.5368, 0.6124], ["Hf", 0.1266, 0.3729, 0.6629], ["O", 0.0393, 0.6032, 0.5166], ["O", 0.3504, 0.4966, 0.6894], ["Zr", 0.3312, 0.5869, 0.7672], ["O", 0.1044, 0.4356, 0.7363], ["O", 0.5072, 0.456, 0.6059], ["Zr", 0.8018, 0.0447, 0.6181], ["O", 0.8102, 0.0206, 0.699], ["O", 0.5553, 0.9297, 0.4622], ["O", 0.0251, 0.099, 0.4197], ["O", 0.9793, 0.9088, 0.6575], ["Zr", 0.0025, 0.2682, 0.377], ["O", 0.2382, 0.3296, 0.606], ["Zr", 0.6116, 0.5314, 0.4452], ["Hf", 0.6936, 0.0343, 0.3085], ["Zr", 0.301, 0.7336, 0.3198], ["O", 0.4927, 0.3825, 0.5039], ["O", 0.6372, 0.0683, 0.6351], ["Hf", 0.6255, 0.8105, 0.4107], ["Zr", 0.9483, 0.587, 0.3588], ["O", 0.9955, 0.7612, 0.5783], ["O", 0.5078, 0.7858, 0.7015], ["O", 0.6336, 0.9679, 0.7991], ["O", 0.7905, 0.9319, 0.3587], ["O", 0.4483, 0.3399, 0.399], ["O", 0.6173, 0.1605, 0.3021], ["Hf", 0.9478, 0.8957, 0.3818], ["O", 0.1363, 0.952, 0.7577], ["Zr", 0.0268, 0.3469, 0.8128], ["Zr", 0.6013, 0.3074, 0.3436], ["O", 0.2794, 0.7358, 0.7747], ["Hf", 0.6137, 0.0031, 0.7204], ["O", 0.5323, 0.8802, 0.355], ["O", 0.2525, 0.9429, 0.5624], ["O", 0.4204, 0.9968, 0.7016], ["O", 0.7923, 0.7649, 0.4349], ["Zr", 0.1961, 0.739, 0.5796], ["Zr", 0.7999, 0.9843, 0.8313], ["O", 0.1579, 0.2161, 0.6994], ["Hf", 0.4014, 0.9523, 0.411], ["O", 0.8836, 0.1847, 0.8731], ["O", 0.5535, 0.2673, 0.6377], ["O", 0.7716, 0.0692, 0.5311], ["O", 0.5396, 0.1572, 0.5405], ["Zr", 0.1018, 0.9904, 0.5882], ["O", 0.9831, 0.137, 0.792], ["O", 0.3509, 0.5874, 0.299], ["O", 0.2988, 0.4893, 0.467], ["Hf", 0.3986, 0.4546, 0.3343], ["O", 0.7345, 0.4813, 0.3972], ["O", 0.2081, 0.3165, 0.3649], ["O", 0.3298, 0.9318, 0.3362], ["Hf", 0.7021, 0.639, 0.7667], ["O", 0.153, 0.0292, 0.3548], ["Hf", 0.2512, 0.1791, 0.4235], ["Hf", 0.38, 0.3148, 0.6661], ["O", 0.4101, 0.615, 0.5762], ["O", 0.7424, 0.5516, 0.831], ["O", 0.6484, 0.9259, 0.2424], ["O", 0.8137, 0.4802, 0.6185], ["O", 0.9012, 0.7465, 0.322], ["O", 0.5003, 0.3765, 0.2953], ["O", 0.2832, 0.7195, 0.4019], ["Zr", 0.7009, 0.3686, 0.7], ["Zr", 0.1758, 0.5664, 0.4621], ["Zr", 0.5342, 0.6672, 0.6487], ["O", 0.8453, 0.5717, 0.7257], ["Hf", 0.9492, 0.4152, 0.5684], ["Hf", 0.9803, 0.1387, 0.5005], ["O", 0.5761, 0.1566, 0.4117], ["O", 0.2024, 0.2182, 0.4994], ["O", 0.9288, 0.2769, 0.6274], ["Zr", 0.5126, 0.8023, 0.5365], ["O", 0.4048, 0.8499, 0.6001], ["O", 0.7806, 0.3478, 0.5178], ["O", 0.2872, 0.1151, 0.6343], ["O", 0.3052, 0.7352, 0.5091], ["O", 0.0452, 0.3516, 0.5141], ["O", 0.6606, 0.8346, 0.5965], ["O", 0.5234, 0.6202, 0.7857], ["O", 0.7134, 0.6774, 0.6782], ["O", 0.1004, 0.6458, 0.3047], ["O", 0.7623, 0.8548, 0.8931], ["O", 0.5432, 0.3999, 0.7244], ["O", 0.1255, 0.7577, 0.6659], ["Zr", 0.6278, 0.3759, 0.5622], ["O", 0.5451, 0.6157, 0.3799], ["H", 0.2107, 0.9884, 0.3417], ["H", 0.8628, 0.7369, 0.2858], ["H", 0.6747, 0.9461, 0.2044], ["H", 0.8251, 0.3906, 0.2755], ["H", 0.8061, 0.8004, 0.9019], ["H", 0.8318, 0.2105, 0.8977], ["H", 0.6751, 0.5093, 0.8601], ["H", 0.872, 0.4903, 0.8313]]}, "definitions": "The barrier for holes is the channel's valence edge less the insulator's, and that for electrons is the insulator's conduction edge less the channel's. By our own rule, the glass's valence edge passes over one filled level for every 20 anions, which in oxides usually puts it 0.2 to 0.7 eV under the highest, and with nitrogen can put it further. Its conduction edge passes over up to as many empty levels that are spread over fewer than ten atoms.", "run_times": ["r²SCAN and HSE06 on the channel in our DFT code, 2 runs (3 to 12 atoms): 8 to 30 s each on 16 vCPUs (AMD EPYC, Intel Xeon).", "melt, quench and vibrations of the glass with PET-MAD, 6 runs (99 atoms): 1,718 to 1,877 s each on 4 vCPUs (AMD EPYC).", "r²SCAN relaxation of the glass in our DFT code, 6 runs (99 atoms): 141 to 843 s each on 16 vCPUs (AMD EPYC, Intel Xeon).", "levels of the glass in our DFT code, once with HSE06 and twice with dielectric-dependent PBE0, 6 runs (99 atoms): 269 to 452 s each on 16 vCPUs (AMD EPYC).", "melt and quench of the film with PET-MAD, 16 runs (117 atoms): 1,356 to 2,166 s each on 4 vCPUs (AMD EPYC).", "relaxation of the sheet on the film with PET-MAD and D3, 16 runs (153 atoms): 486 to 615 s each on 4 vCPUs (AMD EPYC).", "r²SCAN+rVV10 relaxation of the stack in our DFT code, 16 runs (153 atoms): 66 to 171 s each on 16 vCPUs (AMD EPYC, Intel Xeon)."]}